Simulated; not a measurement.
{"formula": "ZnAlON", "space_group": "Pca2_1", "property": "spin–orbit splittings at the band edges", "method": {"name": "r²SCAN with spin–orbit coupling", "program": "dft", "known_error": "In our tests on 11 semiconductors with no atom heavier than tellurium, r²SCAN's split-off energies were typically 5% under the measured ones (in Carrier and Wei, arXiv:cond-mat/0403409), while its gaps are usually too narrow, and its spin splittings have had only one test against measurement (Sakano et al., arXiv:1205.3005)."}, "notes": ["The bands, and so the gap, were made self-consistent with spin–orbit coupling, with no atom moved.", "Coordinates of k are in the reciprocal axes of the conventional cell.", "The remaining notes are on the crystal's structure and ground state.", "The gap in r²SCAN is typically 20 to 30% too narrow, by our tests."], "structure": {"cell": {"a": 5.477, "b": 6.311, "c": 5.097}, "sites": [["Zn", "4a", 0.0759, 0.1397, 0], ["Al", "4a", 0.0864, 0.6173, 0.0008], ["O", "4a", 0.0664, 0.1388, 0.4019], ["N", "4a", 0.0964, 0.6099, 0.3679]], "relaxed_in": "r²SCAN", "starting_structure": "a calculated one from the Open Quantum Materials Database"}, "values": {"r²SCAN_gap_without_the_coupling_eV": 2.74, "r²SCAN_gap_with_the_coupling_eV": 2.74, "valence_top_at": "near k = (0.04, 0, 0)", "conduction_bottom_at": "Γ", "valence_spin_splitting_meV": 3, "valence_spin_splitting_coefficient_α_eV_Å": "under 0.05", "conduction_spin_splitting_meV": 0, "conduction_spin_splitting_coefficient_α_eV_Å": "under 0.05"}, "ground_state": {"method": "r²SCAN", "program": "dft", "energy_above_hull_meV_per_atom": 9, "magnetic_order": "none"}, "notes_on_the_results": {"notes": ["Without the coupling, neither edge is a threefold level that lies clear of the other bands, so no split-off energy is given.", "Spins at the valence edge: the band's two branches lie 2.8 meV apart. The edge lies 0.048 Å⁻¹ from Γ, where time reversal makes them meet, and 1.7 meV higher than the band there. Near Γ they have no splitting that is linear in k, or one with a coefficient under 0.05 eV Å.", "Spins at the conduction edge: the band's two branches lie within 1 meV of each other. Near Γ they have no splitting that is linear in k, or one with a coefficient under 0.05 eV Å.", "The remaining notes are on the crystal's structure and ground state.", "The crystal lies 9 meV per atom above another structure of this formula, one from OQMD in space group Pmc2_1."]}, "run_times": {"this_property": ["r²SCAN+SOC single point with band energies (16 atoms, 54 k-points, with a search for the band edges over many further k-points): 33 s on 16 vCPUs (AMD EPYC)."]}}